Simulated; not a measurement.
{"formula": "VF5", "space_group": "Pnma", "property": "Bader charges", "method": {"name": "r²SCAN+rVV10, with Bader's analysis of the density", "program": "our DFT code", "known_error": "In our tests on over 100 crystals, our DFT code's and VASP's mean charges of an element differed by 0.01 e in the median, and by about 0.3 e at most, in perchlorates, where our DFT code's match a calculation with all the electrons."}, "notes": ["Sites are numbered by element in the order of the structure's list, and are given only where an element's atoms differ by 0.05 e or more.", "A Bader charge is not an oxidation state: in a salt it's usually smaller, and in an alloy it also counts how the atoms share the space.", "Our own script averages the atoms' charges, and gives any maximum of the density on a bond between two like atoms of a non-metal or metalloid to those atoms.", "The remaining notes are on the crystal's structure and ground state.", "The gap of a halide in r²SCAN+rVV10 is typically 25 to 35% too narrow, by our tests."], "structure": {"cell": {"a": 7.327, "b": 5.378, "c": 15.786}, "sites": [["V", "4c", 0.045, 0.25, 0.1419], ["V", "4c", 0.1016, 0.25, 0.6206], ["F", "4c", 0.0152, 0.25, 0.7223], ["F", "4c", 0.0244, 0.25, 0.2509], ["F", "4c", 0.1507, 0.25, 0.0439], ["F", "4c", 0.2578, 0.25, 0.538], ["F", "8d", 0.0307, 0.5141, 0.4167], ["F", "8d", 0.1035, 0.5144, 0.8777], ["F", "8d", 0.233, 0.5007, 0.1686]], "relaxed_in": "r²SCAN+rVV10", "starting_structure": "a measured one from the Crystallography Open Database"}, "values": {"mean_charges_e": {"V": 2.61, "F": -0.52}, "charges_of_unlike_sites_e": {"F1": -0.5, "F2": -0.5, "F3": -0.51, "F4": -0.51, "F5": -0.47, "F6": -0.47, "F7": -0.66}, "mean_basin_volumes_Å3": {"V": 5.9, "F": 14.3}}, "ground_state": {"method": "r²SCAN+rVV10", "program": "our DFT code", "energy_above_hull_meV_per_atom": 0, "magnetic_order": "none"}, "notes_on_the_results": {"notes": ["The remaining notes are on the crystal's structure and ground state.", "Its volume ends 9% smaller than in the measured structure from which it began. The calculation leaves out thermal and zero-point expansion."]}, "run_times": {"this_property": ["Our DFT code, r²SCAN+rVV10 single point with Bader charges (48 atoms, 64 k-points): 46 s on 16 vCPUs (AMD EPYC)."]}}